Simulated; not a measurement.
{"formula": "PdSe", "space_group": "P4_2/mbc", "property": "point defect", "of": {"defect": "Se vacancy", "site": ["Se", "8g", 0.4036, 0.9036, 0.25]}, "method": {"name": "r²SCAN supercell at one k-point, searched from several starting structures in PBEsol, corrected for its size, and set against HSE06's band edges", "program": "VASP 6.6.1, with our DFT code for the band edges and the permittivity, and pydefect 0.10.1 for the correction", "known_error": "Seven anion vacancies' levels were 0.6 eV from measured ones on average; formation energies were 0.5 eV off for Schottky and Frenkel pairs, nearly all in halides, and a like calculation of neutral oxygen vacancies was 0.8 eV off."}, "notes": ["Charges from +2 to 0 were calculated, in a supercell of 96 atoms whose images lie 13.7 Å apart. There, at one mean-value k-point, away from Γ, VASP relaxed eight defect structures with PBEsol, and then, with r²SCAN, the best at each charge that the defect held. A relaxation stops, often at its first step in the second functional, once it is predicted to gain under 4 meV more in the first or 8 meV in the second, and that gain is counted. One that runs out of steps may have up to 50 meV left. The size correction (after Kumagai and Oba) uses a static permittivity of 20 to 21 by axis, from our DFT code's perturbation theory with r²SCAN. That functional gives this crystal a direct gap of only 0.50 eV, so the permittivity is a rough one, from a coarse k-mesh that avoids the points of high symmetry. Of two sites it is on the one that is lowest at a charge of +2, by 0.05 eV in PBEsol. Its other charges were started only there, and on another site its levels may differ."], "caution": "Some of these results are doubtful; see the notes after them.", "values": {"host_band_gap_eV": 0.92, "stable_charges": [0], "further_charges_may_be_stable": true, "transition_levels": [], "formation_energy_with_fermi_level_at_valence_band_top_eV": {"+2": 2.08, "0": 2.08}, "formation_energy_with_fermi_level_in_mid_gap_eV": 2.08, "growth_for_these_energies": {"favours_the_defect": "most", "chemical_potentials_from_elements_at_0_K_eV": {"Se": -0.61}, "in_equilibrium_with": ["solid Pd₁₇Se₁₅ from the Materials Project"]}, "opposite_growth": {"chemical_potentials_from_elements_at_0_K_eV": {"Se": -0.2}, "in_equilibrium_with": ["solid PdSe₂ from the Materials Project"], "adds_to_formation_energy_eV": 0.41}}, "structure": {"cell": {"a": 11.688, "c": 7.057}, "sites": [["Pd", "8g", 0.1128, 0.6128, 0.25], ["Pd", "8h", 0.0448, 0.1303, 0], ["Pd", "8h", 0.2314, 0.3578, 0], ["Se", "8g", 0.4036, 0.9036, 0.25], ["Se", "16i", 0.1103, 0.823, 0.2245]], "relaxed_in": "r²SCAN", "starting_structure": "a measured one from the Crystallography Open Database"}, "ground_state": {"method": "r²SCAN", "program": "our DFT code", "energy_above_hull_meV_per_atom": 0, "magnetic_order": "none"}, "notes_on_the_results": {"notes": ["Aligned by the mean electrostatic potential, HSE06's valence-band top lies 0.42 eV below r²SCAN's, and its conduction-band bottom 0.14 eV above r²SCAN's, whose gap is 0.35 eV with the supercell's settings. Unless it is said below, a deep level stays put while those edges move, so its depth changes by that edge's shift.", "The defect is neutral at every Fermi level, with no level in the gap. No positive state was found to be stable in the gap (though +2 misses by under 0.01 eV).", "At a charge of 0, its 4 nearest Pd (at first 2.43 to 2.45 Å away) move about 0.2 Å inwards.", "No run was made at a negative charge, since the search stops where PBEsol shows no level of the defect's own for more electrons, so such a state isn't ruled out. Not every starting structure settled in the search for a distortion that traps an electron at a charge of +2, so a lower state at a charge of +1 may have been missed.", "These further numbers aren't settled. A state at a charge of +1 isn't counted, since a carrier is too loosely held for this method to be trusted on its energy. If it is counted, then by r²SCAN's own states, at +2, +1 and 0, (+1/0) lies 0.07 eV above the valence-band top. A carrier in a wide orbital is counted from its band edge there, and moves with it from r²SCAN to HSE06. The energy of so spread a hole depends on the cell. At its one k-point, the perfect crystal's highest filled level lies 0.10 eV below the valence-band top.", "At a charge of +2, where it isn't stable, the last carriers may be the band's own, which only so small a cell holds near the defect.", "Another form of this crystal is 1 meV per atom lower, so this one may be unstable to a distortion that this supercell can't hold.", "The remaining notes are on the crystal's structure and ground state.", "In r²SCAN, a gap as narrow as this crystal's is often half the real one, or less."]}, "run_times": {"this_property": ["Our DFT code, r²SCAN single point (48 atoms, 12 k-points): 3.4 min on 4 vCPUs (AMD EPYC 7R43).", "Our DFT code, HSE06 single point with band energies (48 atoms, 4 k-points, bands at 6 k-points): 9.0 min on 32 vCPUs (AMD EPYC).", "Our DFT code, HSE06 single point (48 atoms, 4 k-points): 3.1 min on 32 vCPUs (AMD EPYC).", "Our DFT code, r²SCAN single point with band energies (48 atoms, 36 k-points, bands at 4 k-points): 2.7 min on 4 vCPUs (Intel Xeon Platinum 8259CL).", "Our DFT code, r²SCAN DFPT permittivity and Born charges with their ground state (48 atoms, 8 k-points): 33 min on 16 vCPUs (AMD EPYC).", "Our DFT code, r²SCAN DFPT Γ-point phonons with their ground state (48 atoms, 8 k-points): 13 min on one H100 GPU.", "pydefect, finite-size charge corrections, 7 runs: 2 to 3 s each on 4 vCPUs, summing to 18 s.", "Its runs, timed or not, include those on the perfect crystal, and any on an element, but not those behind its hull of competing phases."]}}